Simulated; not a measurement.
{"formula": "Ni3Cu", "space_group": "Pm-3m", "property": "dilute substitutional solute", "of": {"solute": "Te"}, "method": {"name": "r²SCAN supercell, relaxed in a fixed cell and corrected for its strain", "program": "dft", "known_error": "In pure non-magnetic metals, plain r²SCAN missed 22 measured heats of solution by 0.13 eV on average and up to 0.5, 32 changes of volume by 0.6 Å³ and up to 3.8, with transition metals' the worst, and 18 bindings with a vacancy by 0.07 eV and up to 0.2, and all three heats at saturation were 0.3 to 0.7 eV too high; no compound was checked; no magnet was checked in this functional."}, "notes": ["One atom of Te took the place of one of Cu or Ni in a ferromagnetic supercell of 64 atoms that repeats every 9.9 Å, and the atoms were relaxed in the fixed cell. Each of two unlike sites was calculated.", "No site between the atoms was calculated. Each relaxation kept its starting symmetry, so a lower form with less would have been missed. Zero-point motion and the entropy of vibrations are left out.", "The remaining notes are on the crystal's structure and ground state.", "r²SCAN can give a metal moments that are too large, or that the real one lacks, and can choose the wrong order."], "caution": "Some of these results are doubtful; see the notes after them.", "structure": {"cell": {"a": 3.497}, "sites": [["Ni", "3c", 0, 0.5, 0.5], ["Cu", "1a", 0, 0, 0]], "relaxed_in": "r²SCAN", "starting_structure": "an ordered model of a disordered alloy, made by putting other elements into a structure from the Materials Project or the Crystallography Open Database and relaxing it with the learned potential PET-OMat"}, "values": {"replaces": "Cu", "heat_of_solution_from_its_element_eV": 0.33, "chemical_potential_of_the_replaced_atom_for_that_heat_from_its_element_eV": 0.0, "heat_of_solution_at_saturation_eV": 0.73, "change_of_volume_Å3_per_solute_atom": 8.2}, "ground_state": {"method": "r²SCAN", "program": "dft", "energy_above_hull_meV_per_atom": 54, "magnetic_order": "ferromagnetic"}, "notes_on_the_results": {"notes": ["Its heat of solution on Cu is 0.33 eV, counted from trigonal Te (space group P3_121). That is for the growth of the host that favours the solute most, with a chemical potential, counted from the element at 0 K, of 0.00 eV for Cu, in equilibrium with elemental Ni. It would be 0.76 eV on Ni, in the growth that favours each. At saturation the heat on Cu is 0.73 eV, with chemical potentials, counted from the elements at 0 K, of −0.40 eV for Te and 0.00 eV for Cu, in equilibrium with elemental Ni and solid Ni₃Te₂ (structure by analogy). That heat depends on how stable solid Ni₃Te₂ really is, for which only a predicted structure was used. The higher that is, the less dissolves. The host lies 54 meV per atom above its competing phases, which set the chemical potentials. Its own atoms' are on average that much higher, and one element's may be several times that, which would shift the heats.", "Relaxing moves the nearest atoms: 12 Ni by 0.06 Å outwards on average. By the cell's stress and the host's bulk modulus, each atom of Te would swell the crystal by 8.2 Å³, or 76% of a mean atom's volume. For the fixed cell's strain, 0.04 eV has been taken off its energy there. For so large a misfit, larger cells changed the heats by up to 0.2 eV in our tests. The Te has next to no moment. It changes the crystal's net moment by −1.72 μB.", "The remaining notes are on the crystal's structure and ground state.", "Another structure of this formula, one from Alexandria in space group R-3m, lies 28 meV per atom below the crystal."]}, "run_times": {"this_property": ["Choice of a supercell: 2 s on 16 vCPUs (Intel Xeon).", "r²SCAN single point, 3 runs (4 atoms, 3,456 k-points, spin-polarised): 11 to 12 s each on 4 vCPUs, summing to 35 s.", "r²SCAN single point, 2 runs (64 atoms, 6×6×6 k-mesh, spin-polarised): 1.8 to 4.2 min each on 16 vCPUs (AMD EPYC).", "r²SCAN relaxation in a fixed cell, 4 runs (64 atoms, 3×3×3 k-mesh, spin-polarised): from 52 s (4 steps) to 1.7 min (5 steps) on 16 vCPUs (AMD EPYC), summing to 4.9 min.", "Together these used 3.0 vCPU-hours.", "Its runs, timed or not, include those on the perfect crystal, but not any shared ones behind its elements' energies and its competing phases."]}}